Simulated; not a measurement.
{"formula": "CsBeCrSe3", "space_group": "Cmcm", "property": "magnetic ground state among collinear orders", "method": {"name": "r²SCAN+rVV10", "program": "dft", "known_error": "On insulators without a U in our tests, it told rightly whether a magnet has a net moment or is an antiferromagnet in 124 of 135, missed measured ordered moments by 0.4 μB on average, and gave an order to 9 of 22 that really have none. Its competing phases and elements may have used any of our builds. Put on one zero, their energies agreed within 0.13 meV per atom in nine of ten, but about one magnetic run in fifty ended in another state."}, "notes": ["The moments are spins alone, and a site's is that within a sphere whose radius is about 0.4 of its atom's shortest bond.", "A label such as Se2 counts that element's sites, in the structure's order.", "Without a U, the gap in r²SCAN+rVV10 of a compound with moments on an open d shell can be several times too narrow."], "caution": "Some of these results are doubtful; see the notes after them.", "structure": {"cell": {"a": 3.757, "b": 15.751, "c": 9.883}, "sites": [["Cs", "4c", 0, 0.2575, 0.25], ["Be", "4c", 0, 0.5347, 0.25], ["Cr", "4a", 0, 0, 0], ["Se", "4c", 0, 0.9501, 0.25], ["Se", "8f", 0, 0.3952, 0.5561]], "relaxed_in": "r²SCAN+rVV10", "starting_structure": "a calculated one from the Open Quantum Materials Database"}, "values": {"magnetic_order": "antiferromagnetic", "kind_of_order_is_decided_in_this_method": true, "net_moment_μB_per_formula_unit": 0.0, "site_moments_μB": {"Cr": [2.94, -2.94], "Se2": [0.05, -0.05]}, "list_of_orders": [{"order": "the ground state's order (spins opposed in none of the Cr–Cr pairs at 3.76 Å, all at 4.94 Å and none at 8.10 Å)", "energy_meV_per_magnetic_atom": -4.3}, {"order": "spins opposed in none of the Cr–Cr pairs at 3.76 Å, all at 4.94 Å and all at 8.10 Å", "energy_meV_per_magnetic_atom": -3.9}, {"order": "parallel spins", "energy_meV_per_magnetic_atom": 0}, {"order": "spins opposed in none of the Cr–Cr pairs at 3.76 Å, none at 4.94 Å and all at 8.10 Å", "energy_meV_per_magnetic_atom": 0.5}]}, "ground_state": {"method": "r²SCAN+rVV10", "program": "dft", "energy_above_hull_meV_per_atom": 0}, "notes_on_the_results": {"notes": ["By their coarse meshes of k-points, the list's energies can be several meV off.", "Spins are parallel out to 3.76 Å, and opposed in all of the Cr–Cr pairs at 4.94 Å and in all at 6.21 Å. The spins form alternating (001) layers, 4.9 Å apart. The pairs that Se bridges at over 140° are Cr–Se–Cr at 4.94 Å (145°), all opposed.", "This is the lowest state found from ten collinear starts. The list's distances and energies, per Cr, are from rougher runs with fewer k-points, on the structure relaxed from parallel spins. With the full k-points, and relaxed only where that promised a gain, this state lies 3.7 meV per Cr below parallel spins. Relaxing this order promised next to no gain, so its structure is the one to which the parallel start relaxed. The list leaves out further states, from +0.7 up."]}}